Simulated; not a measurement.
{"formula": "SrCuZnGa", "space_group": "R3m", "property": "optical response and colour of a metal", "method": {"name": "r²SCAN", "program": "dft", "known_error": "In our tests on 21 metals, its reflectance near 633 nm missed the measured one by 4 percentage points in the median, but by 19 to 28 in copper, TiN and AuAl₂, and in an earlier test by 38 in VN."}, "notes": ["The spectrum is that of independent particles, without local fields or spin–orbit coupling. The free electrons' damping isn't calculated, but taken as 0.1 eV. The transitions between bands are smeared by 0.1 eV, and their lifetimes, which would smooth peaks and dips, are left out.", "A reflectance is a flat surface's at normal incidence, and the colour is that of its mirror reflection in daylight. They and ε are means over polarisations. The film is free-standing and has that mean ε, and the sunlight is AM1.5G. The sphere is far smaller than the wavelength, and a value for a range is a mean over photon energy. The dip is the lowest clear local minimum from 390 to 750 nm, and its place is only rough.", "r²SCAN puts the filled d bands of Cu too high, so any transitions from them begin too low, in a true metal by some tenths of an eV.", "The lowest plasmon is taken as the first energy at which ε₁ rises through zero with an ε₂ under 2, or under 5 if that zero is sharp. The strongest peak of energy loss can lie far higher. Over 8 eV ε₁ often grazes zero, so the plasmon can be many eV wide, and another zero could have counted. Its energy hasn't been tested against measurement."], "structure": {"cell": {"a": 4.274, "c": 16.584}, "sites": [["Sr", "3a", 0, 0, 0], ["Cu", "3a", 0, 0, 0.1888], ["Zn", "3a", 0, 0, 0.5159], ["Ga", "3a", 0, 0, 0.8043]], "relaxed_in": "r²SCAN", "starting_structure": "a calculated one from the Alexandria database"}, "values": {"unscreened_plasma_energy_of_free_electrons_eV": 5.16, "least_unscreened_plasma_energy_over_polarisations_eV": 3.34, "polarisation_of_plasmon_and_onset": "across c", "lowest_plasmon_eV": 11.23, "interband_onset_eV": null, "reflectance_percent": {"450 nm": 46, "550 nm": 45, "633 nm": 53, "650 nm": 56}, "permittivity_at_633_nm": {"ε1": -4.6, "ε2": 7.2}, "dip_in_reflectance": {"wavelength_nm": 400, "reflectance_percent": 33}, "interband_ε2": {"0.5 eV": 29, "0.75 eV": 34, "1 eV": 38, "1.25 eV": 17, "1.5 eV": 12, "2 eV": 6.9, "3 eV": 6.2, "5 eV": 5.4}, "plasmonic_quality_−ε1/ε2_at_633_nm": 0.64, "colour_CIELAB": {"L*": 74, "a*": 0, "b*": 0, "C*": 0}, "sunlight_absorbed_by_an_opaque_piece_percent": 39, "daylight_through_a_10_nm_film_percent": 42, "width_of_hyperbolic_range_eV": 0.0, "absorption_of_a_small_sphere_in_water_um2_per_um3": {"400 to 700 nm": 27, "700 to 1350 nm": 6.8}, "mean_interband_ε2_from_800_to_2500_nm": 26}, "ground_state": {"method": "r²SCAN", "program": "dft", "energy_above_hull_meV_per_atom": 54, "magnetic_order": "none"}, "notes_on_the_results": {"notes": ["The free electrons' plasma energy is 5.16 eV (5.9 across c and 3.3 along c). The plasmon is given for light polarised across c, where the crystal conducts best. That polarisation's ε₁ first rises through zero at 3.08 eV, but with an ε₂ of 7.2 that is too damped to count as a plasmon. The lowest zero that is sharp, or has little loss, is the plasmon at 11.23 eV.", "Up to 8 eV, the mean ε₂ of the transitions between bands has local peaks of 42 at 0.9 eV, 11 at 2.3 eV and 9.4 at 3.5 eV. For light polarised across c, the ε₂ of the transitions between bands is already over 1 at 0.3 eV, the lowest energy that is looked at, so no onset is given. A clear window, in which it stays under 1 just above the plasmon, is looked for only where the plasmon lies under 5 eV.", "At 633 nm, by axis, ε is −7.2 + 7.9i across c and 0.59 + 5.9i along c. Depending on the polarisation, it reflects 63% across c and 31% along c, a contrast of 32 points.", "Between 0.5 and 5 eV, a small sphere of it in water absorbs with its most prominent peak at 2.84 eV, where its cross-section for each volume is 44 μm² per μm³ and ε is −3.0 + 5.7i for the polarisation that absorbs most. By 5 eV that cross-section has risen further, to 105. The sphere's plasmon needs ε₁ near −3.5 and a small ε₂.", "From 3.33 eV to 5.29 eV, ε₁ is negative for one polarisation and positive for another, and that is the widest of several such stretches. But to count as hyperbolic it has to be larger in size than ε₂ in both, and no such range is 0.05 eV wide. Within that stretch it comes nearest at 3.85 eV, where ε is −5.1 + 7.7i across c and 4.6 + 6.9i along c."]}, "run_times": {"this_property": ["r²SCAN single point with independent-particle optics (4 atoms, 700 k-points, 175-point k-mesh for the optics, 59 bands, k·p interpolation between the k-points): 40 s on 4 vCPUs (AMD EPYC)."]}}